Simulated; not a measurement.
{"formula": "Ti3MnCo2", "space_group": "P4/mmm", "property": "relaxed structure and formation energy", "method": {"name": "r²SCAN", "program": "dft", "known_error": "On magnetic metals in our tests, it missed measured formation enthalpies by 0.08 eV per atom and volumes by 2% on average. Its competing phases and elements may have used one too. Put on one zero, their energies agreed within 0.13 meV per atom in nine of ten, but about one magnetic run in fifty ended in another state."}, "notes": ["A learned potential took the relaxation's first steps, and DFT finished it. No distortion of lower symmetry was looked for, except any that an order of spins or orbitals brings, so the crystal may be unstable against one.", "The hull is built from a list of measured and predicted phases of these elements, in the same method. Most of those were relaxed by a learned potential and then loosely by DFT, which in a few left the potential's cell as it was.", "In our tests the cohesive energies of 22 transition metals missed by 0.4 eV per atom on average, and a compound carries its elements' errors in proportion.", "The states at the Fermi level are averaged over about 0.1 eV.", "A label such as Ti1 counts that element's sites, in the structure's order.", "The formation energy is relative to ω-Ti (lower in r²SCAN than its usual form), antiferromagnetic δ-Mn (lower in r²SCAN than its usual form) and ferromagnetic fcc Co (lower in r²SCAN than its usual form).", "Our list of phases has no other structure of this formula, so none was compared.", "r²SCAN puts the magnetic metals Cr, Fe and Co too low in energy beside many of their compounds, so one that has been made can seem unstable, most of all where that element is among its competing phases. In our tests, the formation energies of CoSb, Co₂P, Zr₂Co, HfCo₂, FeGe, FeSi and Cr₃Si lay about 0.1 to 0.2 eV per atom above measured ones, but those of Pt's alloys with Cr or Fe (CrPt₃, FePt, FePt₃ and Fe₃Pt) lay about as far below.", "r²SCAN can give a metal moments that are too large, or that the real one lacks, and can choose the wrong order."], "values": {"formation_energy_eV_per_atom": -0.328, "energy_above_hull_meV_per_atom": 2, "cohesive_energy_eV_per_atom": 4.78, "band_gap_eV": 0.0, "states_at_fermi_level_per_eV_per_atom": 0.44, "unenhanced_sommerfeld_coefficient_mJ_per_K2_per_mol_of_atoms": 1.04, "density_g_per_cm3": 6.66, "volume_Å3_per_atom": 13.15, "magnetic_order": "ferromagnetic", "kind_of_order_is_decided_in_this_method": true, "net_moment_μB_per_formula_unit": 1.14, "dimensions_of_bonding": 3, "is_polar": false, "nearest_neighbours_Å": {"Ti–Mn": 2.54, "Ti–Co": 2.56}, "neighbours": {"Ti1": "8 Co at 2.56 Å and 6 Ti (4 at 2.97 and 2 at 3.03 Å)", "Ti2": "4 Mn at 2.54 Å, 4 Co at 2.62 Å and 6 Ti (1 at 2.87, 4 at 2.97 and 1 at 3.03 Å)", "Mn": "8 Ti at 2.54 Å, 4 Mn at 2.97 Å and 2 Co at 2.99 Å", "Co": "8 Ti (4 at 2.56 and 4 at 2.62 Å), 5 Co (1 at 2.94 and 4 at 2.97 Å) and 1 Mn at 2.99 Å"}, "lowest_mixture_of_other_formulas": [{"formula": "Ti2MnCo", "space_group": "P4/mmm", "share_of_atoms": 0.667, "formation_energy_eV_per_atom": -0.291, "structure_is_from": "OQMD"}, {"formula": "TiCo", "space_group": "Pm-3m", "share_of_atoms": 0.333, "formation_energy_eV_per_atom": -0.408, "structure_is_from": "the Materials Project"}], "energy_above_that_mixture_meV_per_atom": 2}, "structure": {"cell": {"a": 2.973, "c": 8.926}, "sites": [["Ti", "1a", 0, 0, 0], ["Ti", "2g", 0, 0, 0.3395], ["Mn", "1d", 0.5, 0.5, 0.5], ["Co", "2h", 0.5, 0.5, 0.1646]], "relaxed_in": "r²SCAN", "before_relaxation": {"source": "a calculated one from the Open Quantum Materials Database", "space_group": "P4/mmm", "cell": {"a": 2.976, "c": 8.757}, "sites": [["Ti", "1a", 0, 0, 0], ["Ti", "2g", 0, 0, 0.3372], ["Mn", "1d", 0.5, 0.5, 0.5], ["Co", "2h", 0.5, 0.5, 0.1616]]}}, "notes_on_the_results": {"notes": ["The relaxed crystal is itself among the listed phases, one from OQMD."]}, "run_times": {"relaxation_and_ground_state": ["The learned potential PET-OMat, first guess at the structure, which DFT may not use (6 atoms): 10 s on 4 vCPUs (AMD EPYC).", "r²SCAN single point, 8 runs (spin-polarised): from 21 s (6 atoms, 128 k-points) to 33 s (6 atoms, 648 k-points, light settings) on 4 vCPUs (AMD EPYC), summing to 3.7 min.", "r²SCAN relaxation, 9 runs (spin-polarised): from 13 s (6 atoms, 486 k-points, 6 steps) to 87 s (24 atoms, 288 k-points, 5 steps) on 16 vCPUs (AMD EPYC), summing to 4.5 min.", "r²SCAN single point, 16 runs: from 9 s (6 atoms, 600 k-points, spin-polarised, light settings) to 40 s (12 atoms, 392 k-points, spin-polarised, light settings) on 4 vCPUs (AMD EPYC), summing to 5.1 min.", "r²SCAN single point, 7 runs (spin-polarised): from 13 s (12 atoms, 300 k-points, light settings) to 40 s (24 atoms, 288 k-points) on 16 vCPUs (AMD EPYC), summing to 2.7 min.", "r²SCAN single point with band energies (6 atoms, 1,152 k-points, bands at 247 k-points, spin-polarised): 13 s on 16 vCPUs (AMD EPYC).", "Together these used 2.6 vCPU-hours."]}}